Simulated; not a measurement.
{"formula": "MgSO4", "space_group": "Cmcm", "property": "point defect", "of": {"defect": "Mg vacancy"}, "method": {"name": "HSE06 supercell at one k-point, with the atoms held where r²SCAN left them after a search in PBEsol, and corrected for its size", "program": "VASP 6.6.1, with our DFT code for the band gap and the permittivities, and pydefect 0.10.1 for the correction", "known_error": "This sort of defect wasn't checked systematically, but donors' levels deeper than 0.1 eV were 0.3 eV from measured ones on average, and anion vacancies' 0.5 eV; it binds localised holes less deeply than our study in r²SCAN, by up to 2 eV in the widest gaps."}, "notes": ["Charges from +2 to −2 were calculated, in a supercell of 96 atoms whose images lie 10.4 Å apart. There, at one mean-value k-point, away from Γ, VASP relaxed 30 defect structures with PBEsol, and then, with r²SCAN, the best at each charge that the defect held. A relaxation stops, often at its first step in the second functional, once it is predicted to gain under 4 meV more in the first or 8 meV in the second, and that gain is counted. One that runs out of steps may have up to 50 meV left. The size correction (after Kumagai and Oba) uses a static permittivity of 5.0 to 8.6 by axis.", "At a charge of 0 or above, the vacancy's holes can bond the anions around it in many ways. So further starting structures brought those anions together, or moved one towards the empty site. The most promising new structures, if any, were also relaxed in r²SCAN, and count where it finds them clearly lower. A still lower one isn't ruled out.", "The remaining notes are on the crystal's structure and ground state.", "The gap in r²SCAN is typically 20 to 30% too narrow, by our tests."], "caution": "Some of these results are doubtful; see the notes after them.", "structure": {"cell": {"a": 5.184, "b": 7.899, "c": 6.464}, "sites": [["Mg", "4a", 0, 0, 0], ["S", "4c", 0, 0.351, 0.25], ["O", "8f", 0, 0.2493, 0.0621], ["O", "8g", 0.2346, 0.4622, 0.25]], "relaxed_in": "r²SCAN", "starting_structure": "a measured one from the Crystallography Open Database"}, "values": {"host_band_gap_eV": 7.79, "stable_charges": [0, -1, -2], "further_charges_may_be_stable": true, "transition_levels": [{"charges": "0/-1", "above_valence_band_eV": null, "below_conduction_band_eV": null}, {"charges": "-1/-2", "above_valence_band_eV": 1.62, "below_conduction_band_eV": 6.17}]}, "ground_state": {"method": "r²SCAN", "program": "our DFT code", "energy_above_hull_meV_per_atom": 0, "magnetic_order": "none"}, "notes_on_the_results": {"notes": ["VASP then ran HSE06 on two of the defect's structures and on the perfect cell, with the atoms held. Those are the states that were stable in r²SCAN or might become so, and the hybrid hasn't tested any other charge. The valence-band top is the perfect cell's highest level, moved by r²SCAN's step from its k-point to the true top, and the gap of 7.8 eV is HSE06's by our DFT code.", "As the Fermi level rises through the gap, the defect's charge goes from 0 to −1, then −2. (0/−1) isn't settled: at a charge of 0, a further hole may well be held like the one before it, but this method can't show by how much. (−1/−2) lies 1.62 eV above the valence-band top and 6.17 eV below the conduction-band bottom. It isn't known whether the defect can turn positive.", "Counting from the valence-band top, the study from r²SCAN's energies, in the same gap, has (0/−1) not settled; (−1/−2) at 2.80 eV. That study's energy at a charge of −1 isn't plain r²SCAN's, whose self-interaction tends to spread a carrier. The trapped hole's energy is taken from its orbital, as calculated in the same structure without that carrier.", "At a charge of −2, its 6 nearest O (at first 2.01 to 2.14 Å away) move about 0.15 Å outwards. At a charge of −1, with one unpaired electron and 69% of the atoms' spin on one O, its 6 nearest O (at first 2.01 to 2.14 Å away) move about 0.15 Å outwards.", "With self-interaction taken out, the study in r²SCAN traps a hole 2.80 eV from the valence-band top, at a charge of −1. Methods can differ by half an eV or more on such a carrier, even on one structure.", "HSE06 often makes so wide a gap too narrow, by a few tenths of an eV or, in the widest, by over 2 eV, so levels may lie further from one edge or both than is given, and one just inside the true gap may be missed."]}, "run_times": {"this_property": ["Our DFT code, r²SCAN single point (12 atoms, 72 k-points): 6 s on 4 vCPUs (AMD EPYC).", "Our DFT code, HSE06 single point with band energies (12 atoms, 48 k-points, bands at 1 k-point): 16 s on 16 vCPUs (AMD EPYC).", "Our DFT code, r²SCAN single point with band energies (12 atoms, 180 k-points, bands at 4 k-points): 10 s on 4 vCPUs (AMD EPYC).", "Our DFT code, r²SCAN DFPT Γ-point phonons, permittivity and Born charges with their ground state (12 atoms, 72 k-points, further k-points of its own for the field's response): 17 s on 16 vCPUs (AMD EPYC).", "pydefect, finite-size charge corrections, 32 runs: 1 to 5 s each on 4 vCPUs, summing to 86 s.", "Its runs, timed or not, include those on the perfect crystal, and the semilocal search for the defect's structures."]}}